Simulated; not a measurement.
{"formula": "BaSnO3", "space_group": "C2/c", "property": "orbital make-up of the electronic states", "method": {"name": "r²SCAN, with Löwdin's projections of the states", "program": "our DFT code", "known_error": "In our tests on 61 crystals, our DFT code and VASP agreed within 0.05 eV on a centre and 1 point on a share nine times in ten, but another choice of orbitals often changes a share by 10 to 60% of itself, and typically moves a centre by 0.1 eV, or by 0.3 for an early metal's d and 0.7 for a metal's p."}, "notes": ["Our DFT code projects the states on free atoms' orbitals, made orthogonal by Löwdin's method, and our own script averages over energy, so counts and shares are approximate.", "A shell's centre is the mean energy of the middle 80% of its filled states, over all its element's atoms, and its marks are the means around their 10% and 90% points. Its count includes its share of the bonds, so a formally empty shell has one too.", "What a shell has below the lowest energy that is counted, as in the 2s bands of N, O and F, is left out, so its count can be short.", "Energies are from the valence-band top, and states are counted down to −12 eV, or −17 for Ba 5p and Sn 5s. A shell may have gaps between its marks, so its centre is a mean and needn't be a level. Weight in a distant band can pull a mark far out, and the centre too.", "The shares of the highest filled and the lowest empty state are means over any states that are degenerate with them. Those within 0.3 eV can differ, since a flatter band nearby can outweigh that state.", "The empty d shell of Ba is projected on for the shares, and not for the counts.", "The d shell of Ba is wide enough to take in part of the neighbours' states, so its weight in the filled states can be too high.", "These states are calculated without spin–orbit coupling, which would split Ba 5p and Sn 5p.", "The remaining notes are on the crystal's structure and ground state.", "The gap in r²SCAN is typically 20 to 30% too narrow, by our tests."], "caution": "Some of these results are doubtful; see the notes after them.", "structure": {"cell": {"a": 11.538, "b": 10.498, "c": 5.513, "beta": 92.67}, "sites": [["Ba", "8f", 0.2062, 0.1089, 0.2906], ["Sn", "4e", 0, 0.4247, 0.25], ["Sn", "4e", 0, 0.7503, 0.25], ["O", "8f", 0.0937, 0.2959, 0.4479], ["O", "8f", 0.0929, 0.4267, 0.928], ["O", "8f", 0.129, 0.1321, 0.8497]], "relaxed_in": "r²SCAN", "starting_structure": "a calculated one from the Alexandria database"}, "values": {"filled_shells": {"Ba 5p": {"electrons_per_atom": 5.9, "centre_eV": -10.46, "lower_mark_eV": -10.9, "upper_mark_eV": -9.4}, "Sn 5s": {"electrons_per_atom": 0.7, "centre_eV": -5.98, "lower_mark_eV": -9.8, "upper_mark_eV": -4.7}, "Sn 5p": {"electrons_per_atom": 0.9, "centre_eV": -3.35, "lower_mark_eV": -4.6, "upper_mark_eV": -1.7}, "O 2p": {"electrons_per_atom": 5.2, "centre_eV": -1.74, "lower_mark_eV": -4.8, "upper_mark_eV": -0.3}}, "shares_within_0.3_eV_of_the_valence_band_top_percent": {"O 2p": 92, "Ba 5d": 4, "the rest": 4}, "shares_within_0.3_eV_of_the_conduction_band_bottom_percent": {"Sn 5s": 22, "O 2p": 20, "Ba 5d": 1, "Sn 5p": 1, "the rest": 56}, "shares_of_the_highest_filled_state_percent": {"O 2p": 95, "Ba 5d": 2, "the rest": 3}, "shares_of_the_lowest_empty_state_percent": {"Sn 5s": 20, "O 2p": 17, "the rest": 62}}, "ground_state": {"method": "r²SCAN", "program": "our DFT code", "energy_above_hull_meV_per_atom": 136, "magnetic_order": "none"}, "notes_on_the_results": {"notes": ["The highest energy at which Ba 5p holds most of the states is −10.00 eV, and the next band begins 3.15 eV above that.", "The rest of the states lies in shells that aren't named, such as most elements' outer s, or in no orbital, as between the atoms. At the conduction-band bottom it is so large that the named shells are a poor description. Most metals' empty p shells aren't projected on, so their neighbours' counts and shares take in part of that weight.", "The remaining notes are on the crystal's structure and ground state.", "The crystal lies 136 meV per atom above another structure of this formula, a measured one (COD 1538370) in space group Pm-3m."]}, "run_times": {"this_property": ["Our DFT code, r²SCAN single point with density of states, 2 runs (20 atoms, 80 k-points, 490-point k-mesh for the density of states): 47 to 54 s each on 16 vCPUs (AMD EPYC).", "Of these, the runs added for the analysis of the shells (methods run: r²SCAN) used 14 vCPU-minutes.", "Of these, the runs added for the analysis of the band edges (methods run: r²SCAN) used 13 vCPU-minutes.", "A calculation may also rest on runs that weren't added for it."]}}